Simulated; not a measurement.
{"material": "Mo(110) on Si-ended V₃Si(111) (A15 structure)", "family": "metal films on silicides and a germanide", "design": {"metal": "Mo(110)", "substrate": "V3Si(111):Si"}, "interface": "Mo(110) on Si-ended V₃Si(111) (A15 structure)", "metal_structure": "bcc", "model": "A clean film on a clean face, at 0 K. It is strained to a common cell with at least six of its atoms to a layer, and never to a smaller one or a multiple of that, even where the two lattices match, so it usually meets the face at many different sites. The work of adhesion is the work to part them, or twice the metal's surface energy if that is less. The contact angle follows from it by the Young–Dupré equation.", "method": "r²SCAN+rVV10 with PAW at 450 eV, in the DFT code. The learned potential PET-MAD searched for the face's reconstruction and the film's placing, and DFT relaxed the lowest that it found, with the ceramic's lower half held and the film's outer layers rigid. There is no dipole correction. Each material's crystal and surface energy, and an insulator's band edges, were calculated once beforehand, and aren't among this design's timed runs.", "check_against_measurements": {"summary": "No measurement of wetting was found for these crystals, so the values are unchecked. On insulating oxides and halides, the same method's changes were 0.73 J/m² off, against 0.84 for predicting none.", "properties": {}}, "warnings": ["This face's ending names its highest atoms, or an ionic crystal's highest cation, which needn't make up its whole outer plane."], "work_of_adhesion_J_per_m2": 4.41, "work_to_part_J_per_m2": 4.41, "work_to_part_before_sides_relax_J_per_m2": 4.96, "work_to_part_by_PET_MAD_J_per_m2": 4.03, "given_back_as_sides_relax_J_per_m2": {"film": 0.31, "ceramic": 0.24}, "contact_angle_degrees": 72, "metal_surface_energy_J_per_m2": 3.37, "ceramic_surface_energy_mean_of_both_faces_J_per_m2": 2.97, "first_layer_above_highest_ceramic_atom_angstrom": 1.76, "first_layer_to_nearest_ceramic_atom": {"Mo–V": {"least_angstrom": 2.41, "mean_angstrom": 2.68, "film_atoms": 11, "film_atoms_near_the_least": 7, "near_means_within_angstrom": 0.35}, "Mo–Si": {"least_angstrom": 2.34, "mean_angstrom": 2.84, "film_atoms": 11, "film_atoms_near_the_least": 4, "near_means_within_angstrom": 0.35}}, "in_the_top_angstrom_of_a_cell_of_the_bare_face": "1 Si and 3 V", "area_angstrom2": 75.5, "film_principal_strains": [0.0234, -0.0402], "angle_as_laid_between_film_shortest_in_plane_bond_and_face_shortest_repeat_degrees": 10.9, "k_mesh": [4, 2, 1], "crystals": ["V₃Si is indexed in Pm-3n, with a = 4.668 Å, as DFT relaxed it. It started from the Crystallography Open Database's entry 2300555, which PET-MAD relaxed first."], "structure_relaxed_by_PET_MAD": {"cell_angstrom": [[6.602, 0.0, 0.0], [0.0, 11.435, 0.0], [0.0, 0.0, 29.212]], "elements": ["V", "V", "V", "V", "V", "V", "Si", "Si", "V", "V", "V", "V", "V", "V", "Si", "Si", "V", "V", "V", "V", "V", "V", "Si", "Si", "V", "V", "V", "V", "V", "V", "Si", "Si", "V", "V", "V", "V", "V", "V", "Si", "Si", "V", "V", "V", "V", "V", "V", "Si", "Si", "V", "V", "V", "V", "V", "V", "Si", "Si", "V", "V", "V", "V", "V", "V", "Si", "Si", "Mo", "Mo", "Mo", "Mo", "Mo", "Mo", "Mo", "Mo", "Mo", "Mo", "Mo", "Mo", "Mo", "Mo", "Mo", "Mo", "Mo", "Mo", "Mo", "Mo", "Mo", "Mo", "Mo", "Mo", "Mo", "Mo", "Mo", "Mo", "Mo", "Mo", "Mo", "Mo", "Mo", "Mo", "Mo", "Mo", "Mo", "Mo", "Mo", "Mo", "Mo", "Mo", "Mo", "Mo"], "positions_angstrom": [[3.887, 3.292, 5.5], [0.586, 9.01, 5.5], [1.809, 1.722, 5.5], [5.11, 7.439, 5.5], [4.211, 0.709, 5.5], [0.91, 6.427, 5.5], [0.001, 0.001, 6.13], [3.302, 5.719, 6.13], [5.67, 2.421, 6.718], [2.369, 8.139, 6.718], [1.672, 3.701, 6.717], [4.972, 9.419, 6.717], [5.864, 5.315, 6.718], [2.562, 11.033, 6.718], [3.301, 1.906, 7.518], [0.0, 7.624, 7.518], [0.837, 1.464, 8.037], [4.138, 7.182, 8.037], [4.917, 11.428, 8.036], [1.616, 5.711, 8.036], [4.15, 4.262, 8.037], [0.849, 9.98, 8.037], [0.0, 3.812, 8.747], [3.301, 9.53, 8.747], [2.456, 0.447, 9.412], [5.757, 6.164, 9.412], [4.987, 1.904, 9.413], [1.686, 7.621, 9.413], [2.46, 3.367, 9.413], [5.761, 9.084, 9.413], [0.0, 0.0, 10.086], [3.301, 5.718, 10.086], [0.836, 5.253, 10.719], [4.133, 10.955, 10.795], [4.934, 3.798, 10.739], [1.659, 9.552, 10.784], [0.833, 2.354, 10.751], [4.12, 8.117, 10.774], [3.302, 1.887, 11.454], [6.594, 7.656, 11.416], [2.475, 4.274, 12.072], [5.815, 10.015, 12.186], [1.661, 0.008, 12.175], [4.958, 5.727, 12.069], [5.759, 1.382, 12.178], [2.48, 7.206, 12.089], [0.003, 3.78, 12.711], [3.321, 9.547, 12.841], [4.176, 3.393, 13.37], [0.875, 9.029, 13.522], [1.616, 1.966, 13.444], [4.936, 7.631, 13.474], [4.127, 0.467, 13.599], [0.826, 6.11, 13.237], [6.629, 11.441, 14.214], [3.28, 5.755, 14.078], [6.0, 2.471, 14.85], [2.59, 8.051, 14.828], [1.543, 4.138, 14.782], [5.015, 9.446, 14.849], [5.597, 5.126, 14.624], [2.472, 10.886, 14.898], [3.288, 2.241, 15.208], [6.707, 7.24, 15.171], [5.691, 2.126, 17.217], [8.105, 3.085, 17.024], [6.385, 5.229, 16.968], [10.586, 4.174, 16.751], [8.786, 6.239, 16.779], [7.016, 8.584, 17.089], [11.212, 7.312, 16.742], [9.418, 9.402, 17.044], [7.505, 11.573, 16.869], [11.747, 10.535, 17.021], [9.916, 0.988, 17.201], [5.483, 0.539, 19.28], [7.857, 1.627, 19.281], [6.042, 3.727, 19.262], [10.222, 2.71, 19.278], [8.491, 4.748, 19.17], [6.673, 6.835, 19.185], [10.863, 5.782, 19.136], [9.114, 7.813, 19.172], [7.263, 9.96, 19.253], [11.479, 8.857, 19.227], [9.641, 10.945, 19.273], [5.763, 2.137, 21.49], [8.164, 3.177, 21.49], [6.364, 5.256, 21.49], [10.565, 4.216, 21.49], [8.764, 6.295, 21.49], [6.964, 8.374, 21.49], [11.165, 7.335, 21.49], [9.364, 9.414, 21.49], [7.564, 11.493, 21.49], [11.765, 10.454, 21.49], [9.965, 1.098, 21.49], [5.463, 0.578, 23.712], [7.864, 1.617, 23.712], [6.063, 3.696, 23.712], [10.265, 2.657, 23.712], [8.464, 4.736, 23.712], [6.664, 6.815, 23.712], [10.865, 5.776, 23.712], [9.064, 7.855, 23.712], [7.264, 9.934, 23.712], [11.465, 8.894, 23.712], [9.664, 10.973, 23.712]]}, "structure_relaxed_by_DFT": {"cell_angstrom": [[6.602, 0.0, 0.0], [0.0, 11.435, 0.0], [0.0, 0.0, 29.212]], "elements": ["V", "V", "V", "V", "V", "V", "Si", "Si", "V", "V", "V", "V", "V", "V", "Si", "Si", "V", "V", "V", "V", "V", "V", "Si", "Si", "V", "V", "V", "V", "V", "V", "Si", "Si", "V", "V", "V", "V", "V", "V", "Si", "Si", "V", "V", "V", "V", "V", "V", "Si", "Si", "V", "V", "V", "V", "V", "V", "Si", "Si", "V", "V", "V", "V", "V", "V", "Si", "Si", "Mo", "Mo", "Mo", "Mo", "Mo", "Mo", "Mo", "Mo", "Mo", "Mo", "Mo", "Mo", "Mo", "Mo", "Mo", "Mo", "Mo", "Mo", "Mo", "Mo", "Mo", "Mo", "Mo", "Mo", "Mo", "Mo", "Mo", "Mo", "Mo", "Mo", "Mo", "Mo", "Mo", "Mo", "Mo", "Mo", "Mo", "Mo", "Mo", "Mo", "Mo", "Mo", "Mo", "Mo"], "positions_angstrom": [[3.887, 3.292, 5.5], [0.586, 9.01, 5.5], [1.809, 1.722, 5.5], [5.11, 7.439, 5.5], [4.211, 0.709, 5.5], [0.91, 6.427, 5.5], [0.001, 0.001, 6.13], [3.302, 5.719, 6.13], [5.67, 2.421, 6.718], [2.369, 8.139, 6.718], [1.672, 3.701, 6.717], [4.972, 9.419, 6.717], [5.864, 5.315, 6.718], [2.562, 11.033, 6.718], [3.301, 1.906, 7.518], [0.0, 7.624, 7.518], [0.837, 1.464, 8.037], [4.138, 7.182, 8.037], [4.917, 11.428, 8.036], [1.616, 5.711, 8.036], [4.15, 4.262, 8.037], [0.849, 9.98, 8.037], [0.0, 3.812, 8.747], [3.301, 9.53, 8.747], [2.456, 0.447, 9.412], [5.757, 6.164, 9.412], [4.987, 1.904, 9.413], [1.686, 7.621, 9.413], [2.46, 3.367, 9.413], [5.761, 9.084, 9.413], [0.0, 0.0, 10.086], [3.301, 5.718, 10.086], [0.861, 5.27, 10.724], [4.15, 10.971, 10.786], [4.929, 3.812, 10.737], [1.631, 9.551, 10.786], [0.847, 2.339, 10.756], [4.136, 8.097, 10.767], [3.311, 1.887, 11.424], [6.606, 7.651, 11.411], [2.464, 4.269, 12.053], [5.803, 10.001, 12.168], [1.688, 0.009, 12.156], [4.982, 5.725, 12.051], [5.767, 1.405, 12.157], [2.468, 7.211, 12.07], [0.019, 3.793, 12.661], [3.316, 9.544, 12.782], [4.2, 3.403, 13.321], [0.888, 9.048, 13.528], [1.649, 1.995, 13.444], [4.92, 7.63, 13.442], [4.138, 0.459, 13.553], [0.849, 6.11, 13.294], [6.639, 11.452, 14.16], [3.282, 5.761, 13.995], [6.084, 2.533, 14.814], [2.556, 8.049, 14.806], [1.594, 4.108, 14.724], [4.974, 9.433, 14.825], [5.584, 5.144, 14.566], [2.507, 10.898, 14.846], [3.408, 2.224, 15.173], [6.643, 7.275, 15.141], [5.616, 2.031, 17.122], [8.072, 3.015, 16.938], [6.351, 5.161, 16.928], [10.543, 4.148, 16.799], [8.744, 6.196, 16.726], [6.96, 8.544, 17.082], [11.146, 7.289, 16.758], [9.351, 9.379, 16.986], [7.404, 11.493, 16.795], [11.667, 10.499, 17.011], [9.812, 0.932, 17.147], [5.403, 0.517, 19.242], [7.785, 1.586, 19.226], [5.999, 3.671, 19.212], [10.176, 2.659, 19.229], [8.431, 4.7, 19.141], [6.621, 6.786, 19.157], [10.805, 5.74, 19.106], [9.039, 7.776, 19.141], [7.208, 9.918, 19.235], [11.405, 8.83, 19.189], [9.579, 10.904, 19.253], [5.705, 2.1, 21.433], [8.105, 3.14, 21.433], [6.305, 5.219, 21.433], [10.506, 4.179, 21.433], [8.706, 6.258, 21.433], [6.905, 8.337, 21.433], [11.106, 7.298, 21.433], [9.306, 9.377, 21.433], [7.505, 11.456, 21.433], [11.707, 10.416, 21.433], [9.906, 1.06, 21.433], [5.404, 0.541, 23.656], [7.805, 1.58, 23.656], [6.005, 3.659, 23.656], [10.206, 2.62, 23.656], [8.406, 4.699, 23.656], [6.605, 6.778, 23.656], [10.806, 5.738, 23.656], [9.006, 7.818, 23.656], [7.205, 9.897, 23.656], [11.406, 8.857, 23.656], [9.606, 10.936, 23.656]]}, "run_times": ["search of a film's placings with PET-MAD (108 atoms): 50 s on 16 vCPUs (Intel Xeon).", "r²SCAN+rVV10 relaxation of a slab, 5 runs (44 to 108 atoms): 35 to 601 s each on 16 vCPUs (AMD EPYC, Intel Xeon)."]}